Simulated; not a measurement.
{"formula": "PuCoSbH", "space_group": "P3m1", "property": "relaxed structure and formation energy", "method": {"name": "r²SCAN", "program": "dft", "known_error": "On compounds of Pa to Cm in our tests, with or without rVV10, it missed over 50 measured formation enthalpies by 0.07 to 0.08 eV per atom and 147 volumes by 2.2% on average."}, "notes": ["A learned potential took the relaxation's first steps, and DFT finished it. No distortion of lower symmetry was looked for, except any that an order of spins or orbitals brings, so the crystal may be unstable against one.", "The values with spin–orbit coupling rest on a further run, with no atom moved and the spins started along c. All the others leave it out. With Pa to Cm we haven't tested the coupling's effect on the formation energy against measurement, and it can differ much between functionals and between programs.", "The hull is built from a list of measured and predicted phases of these elements, in the same method. Most of those were relaxed by a learned potential and then loosely by DFT, which in a few left the potential's cell as it was.", "In our tests the cohesive energies of 22 transition metals missed by 0.4 eV per atom on average, and a compound carries its elements' errors in proportion.", "In our tests the cohesive energies of Th to Cm missed by up to 1 eV per atom.", "The density takes Pu's mass number as 244.", "The formation energy leaves out zero-point energy, which matters with so much hydrogen.", "Our list of phases has no other structure of this formula, so none was compared.", "A partly filled 5f shell has several states in r²SCAN, and a calculation can end in one that is up to 0.1 eV per atom above the lowest, with another gap and another ranking of the magnetic orders.", "The moments on plutonium are the spins alone, without the orbital moment, which opposes the spin and is usually as large or larger. The real moments on plutonium, and their order, may be quite different, or they may vanish. With five 5f electrons plutonium's real moment is about 1 μB at most, and with six it is zero, so a larger spin here doesn't mean a larger real moment.", "Plutonium has no stable isotope, so this crystal is radioactive.", "Its gap is called direct or indirect in the zone of the magnetic cell, which is 4 times as large as the crystal's primitive cell and folds its bands. r²SCAN puts the filled 5f levels of plutonium too high and the empty ones too low, so the real gap may be much wider than r²SCAN's.", "Its two gaps alone don't show whether spin–orbit coupling has inverted the bands.", "r²SCAN can choose the wrong magnetic order, or give one to a crystal that really has none.", "r²SCAN puts the magnetic metals Cr, Fe and Co too low in energy beside many of their compounds, so this crystal's energy above the hull may be too high."], "caution": "Some of these results are doubtful; see the notes after them.", "structure": {"cell": {"a": 4.32, "c": 4.286}, "sites": [["Pu", "1a", 0, 0, 0], ["Co", "1b", "1/3", "2/3", 0.4135], ["Sb", "1c", "2/3", "1/3", 0.5228], ["H", "1b", "1/3", "2/3", 0.0345]], "relaxed_in": "r²SCAN", "before_relaxation": {"source": "a calculated one from the Alexandria database", "left_out_as_compressed": true, "compared_with": "the relaxed cell, which is over 3% larger"}}, "values": {"formation_energy_eV_per_atom": -0.544, "energy_above_hull_meV_per_atom": 18, "cohesive_energy_eV_per_atom": 3.76, "band_gap_eV": 0.15, "gap_is_direct": false, "least_direct_gap_eV": 0.26, "density_g_per_cm3": 10.2, "volume_Å3_per_atom": 17.32, "magnetic_order": "antiferromagnetic", "kind_of_order_is_decided_in_this_method": true, "net_moment_μB_per_formula_unit": 0.0, "formation_energy_with_spin_orbit_eV_per_atom": -0.53, "band_gap_with_spin_orbit_eV": 0.08, "dimensions_of_bonding": 3, "is_polar": true, "nearest_neighbours_Å": {"Co–H": 1.62, "Pu–H": 2.5, "Co–Sb": 2.54}, "neighbours": {"Pu": "3 H at 2.50 Å, 3 Co at 3.06 Å and 6 Sb (3 at 3.23 and 3 at 3.35 Å)", "Co": "1 H at 1.62 Å, 3 Sb at 2.54 Å and 3 Pu at 3.06 Å", "Sb": "3 Co at 2.54 Å and 6 Pu (3 at 3.23 and 3 at 3.35 Å)", "H": "1 Co at 1.62 Å and 3 Pu at 2.50 Å"}, "lowest_mixture_of_other_formulas": [{"formula": "PuSb", "space_group": "Fm-3m", "share_of_atoms": 0.375, "formation_energy_eV_per_atom": -1.025, "structure_is_from": "the Materials Project"}, {"formula": "PuCoH4", "space_group": "Cmcm", "share_of_atoms": 0.375, "formation_energy_eV_per_atom": -0.442, "structure_is_by_analogy": true}, {"formula": "Co", "share_of_atoms": 0.167}, {"formula": "CoSb3", "space_group": "Im-3", "share_of_atoms": 0.083, "formation_energy_eV_per_atom": -0.142, "structure_is_from": "the Materials Project"}], "energy_above_that_mixture_meV_per_atom": 18}, "notes_on_the_results": {"notes": ["Through its 3 H, Pu shares corners with 6 Pu (Pu–H–Pu 120°). That count leaves out Co and Sb.", "The formation energy is relative to distorted δ-Pu (not its usual form, antiferromagnetic in r²SCAN, unlike the real metal), ferromagnetic fcc Co (lower in r²SCAN than its usual form), rhombohedral Sb and H₂ molecules.", "In its magnetic order, a distortion shifts atoms by up to 0.05 Å, which is averaged out in the structure that is given."]}, "run_times": {"relaxation_and_ground_state": ["The learned potential PET-OMat, first guess at the structure, which DFT may not use (4 atoms): 8 s on 4 vCPUs (AMD EPYC).", "r²SCAN single point, 6 runs (spin-polarised): from 28 s (4 atoms, 640 k-points, light settings) to 53 s (4 atoms, 1,024 k-points, light settings) on 4 vCPUs (Intel Xeon), summing to 4.2 min.", "r²SCAN single point, 12 runs (spin-polarised): from 59 s (8 atoms, 288 k-points, light settings) to 33 min (16 atoms, 1,024 k-points) on 16 vCPUs (Intel Xeon), summing to 1.7 h.", "r²SCAN relaxation (4 atoms, 675 k-points, spin-polarised, 8 steps): 4.6 min on 4 vCPUs (Intel Xeon).", "r²SCAN relaxation, 7 runs (spin-polarised): from 2.3 min (8 atoms, 375 k-points, 9 steps) to 25 min (16 atoms, 180 k-points, 11 steps) on 16 vCPUs (Intel Xeon), summing to 76 min.", "r²SCAN single point with band energies, 4 runs (16 atoms, spin-polarised): from 71 s (45 k-points, bands at 15 k-points) to 26 min (1,024 k-points, bands at 146 k-points) on 16 vCPUs, summing to 42 min.", "r²SCAN+SOC single point with band energies, 2 runs (16 atoms, 45 k-points): 4.1 min (bands at 15 k-points) and 61 min (with a search for the band edges over many further k-points) on 16 vCPUs.", "Together these used 76 vCPU-hours."]}}